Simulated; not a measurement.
{"formula": "Sr4V3O10", "space_group": "Immm", "property": "core-level shift in X-ray photoemission", "of": {"line": "Sr 3d", "reference": "strontium, in space group 225"}, "method": {"name": "r²SCAN without a U or spin–orbit coupling, with a core electron lifted to the Fermi level on one atom in a supercell of 102 atoms, and the valence electrons relaxed (ΔSCF). Our own script subtracts the reference crystal's result", "program": "VASP 6.6.1", "known_error": "Our only tests on magnets were ten lines of Fe, Co, Ni, NiO, Co₃Sn₂S₂, CuBi₂O₄ and VN (to which r²SCAN gives moments), of which divalent Cu's lay 1.5 eV below the measured one, and the others from 0.7 below to 0.4 above, while in ionic oxides without moments most lines were about 1 eV too high."}, "notes": ["The sites of Sr are numbered as the structure lists them, and a value without a site is the mean over its atoms.", "A positive shift is a higher binding energy than the reference's. The initial-state part is from the level's depth in the ground state, and the screening part is positive where the hole is screened less well than in the reference. Satellites, vibrations and surfaces are left out.", "The level's depth is from the crystal's own cell, and the screening part from two runs of the supercell with the same settings, with the hole and without. There the hole's atom is a species of its own, and the others may have softer PAW files.", "The reference was calculated at its measured structure.", "The remaining notes are on the crystal's structure and ground state.", "r²SCAN+U can choose the wrong magnetic order, or give one to a crystal that really has none.", "A U can give moments to a compound with one d electron that really has none, as it does the metal SrVO₃, and VO₂, whose ions really pair.", "With a U, an order of the d orbitals can distort a crystal far more than it really does."], "caution": "Some of these results are doubtful; see the notes after them.", "values": {"binding_energy_from_the_fermi_level_eV": 132.83, "binding_energy_shift_eV": -1.37, "initial_state_part_eV": -2.5, "screening_part_eV": 1.13, "binding_energy_from_the_fermi_level_by_site_eV": {"Sr1": 132.74, "Sr2": 132.92}, "binding_energy_shift_by_site_eV": {"Sr1": -1.46, "Sr2": -1.28}, "initial_state_part_by_site_eV": {"Sr1": -2.56, "Sr2": -2.44}, "screening_part_by_site_eV": {"Sr1": 1.09, "Sr2": 1.17}, "counted_from": "the Fermi level", "reference_counted_from": "the Fermi level"}, "structure": {"cell": {"a": 3.845, "b": 3.898, "c": 27.657}, "sites": [["Sr", "4i", 0, 0, 0.2988], ["Sr", "4i", 0, 0, 0.4307], ["V", "2a", 0, 0, 0], ["V", "4i", 0, 0, 0.1389], ["O", "2b", 0, 0.5, 0.5], ["O", "2d", 0.5, 0, 0.5], ["O", "4i", 0, 0, 0.0718], ["O", "4i", 0, 0, 0.2078], ["O", "4j", 0.5, 0, 0.1389], ["O", "4j", 0.5, 0, 0.3609]], "relaxed_in": "r²SCAN+U (U = 1 eV on V)", "starting_structure": "a calculated one from the Materials Project"}, "ground_state": {"method": "r²SCAN+U", "program": "our DFT code", "energy_above_hull_meV_per_atom": 10, "magnetic_order": "antiferromagnetic", "kind_of_order_is_decided_in_this_method": false}, "notes_on_the_results": {"notes": ["The spins were started in the crystal's antiferromagnetic order, but without its U. The reference, strontium, is calculated with no moments allowed, so any shift includes what the moments themselves do.", "A magnetic oxide or halide that has no gap here may be a false metal, whose orbitals can rearrange throughout the supercell once the hole lowers the symmetry, and so make the hole too cheap. A cell of 34 atoms gives the same cost within 0.1 eV, which shows no sign of such a rearrangement. It doesn't tell whether the real crystal has a gap.", "The remaining notes are on the crystal's structure and ground state.", "The crystal's structure is within 0.1 Å of space group I4/mmm.", "The crystal's relaxation began in space group I4/mmm with 17 atoms in the primitive cell, and didn't keep that symmetry.", "The magnetic order is undecided, since the states that were compared may fill their orbitals differently.", "The crystal comes out as a metal with its U, which suits insulators: a U favours moments, and an order of charges or orbitals that would open a gap can be missed."]}, "run_times": {"this_property": ["VASP, r²SCAN ground state with its core levels, 2 runs: 19 s (1 atom, 16×16×16 k-mesh) and 97 min (34 atoms, 225 k-points, spin-polarised) on 16 vCPUs.", "VASP, r²SCAN ΔSCF core-level binding energy from a ground state and a core-hole run, 5 runs: from 13 min (27 atoms, 16 k-points) to 79 min (102 atoms, 20 k-points, spin-polarised) on 16 vCPUs, summing to 3.0 h.", "Together these used 74 vCPU-hours.", "Its runs, timed or not, include those on its reference."]}}